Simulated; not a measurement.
{"reaction": "SbH2(NH2) → SbH + NH3", "what": "Reductive elimination of H–NH2 from amidodihydridoantimony, in the gas", "ligands": {"NH2": "amido"}, "about": "Each species is calculated as one uncharged molecule in vacuum, in its lowest form found, whatever its form in a real solid, liquid or vapour. Molecules are chosen to fill series, and some have never been made.", "series": ["Reductive elimination of H–NH2 from MH2(NH2), in the gas", "Reductive elimination of H–X from SbH2X, in the gas"], "method": {"program": "The DFT code, in Gaussian basis sets, with all electrons and scalar relativity (X2C).", "structures": "Shapes, conformers and spins were searched with the learned potential OrbMol-v2. The lowest few of each spin were then relaxed in PBE0-D3(BJ), which also gave the harmonic vibrations. That used x2c-TZVPPall on C and H, and the energies' basis on other atoms.", "energies": "Single points on those structures, each with a search for lower electronic states, in x2c-TZVPPall (quadruple zeta from K on) with added diffuse functions, and with no counterpoise correction. Open shells are unrestricted, and so is a singlet where that lowers it. Each species has the spin that is lowest in ωB97M-V, which is the main method. ωB97M(2) is a double hybrid.", "CCSD(T)": "On restricted Hartree–Fock orbitals, in x2c-TZVPPall, plus MP2's change on going to x2c-QZVPPall with added diffuse functions. Hf to Hg instead have cc-pwCVTZ-PP and cc-pwCVQZ-PP, with core potentials. The valence is correlated, with any shells just under it, and the rest is frozen. It isn't extrapolated to a complete basis.", "thermal_terms": "An ideal gas at 1 bar, of rigid rotors with PBE0-D3(BJ)'s unscaled harmonic vibrations. The entropy of modes under about 100 cm⁻¹ is damped by Grimme's formula. Only one conformer counts, so entropies and free energies of floppy molecules are rough. All the methods share these terms, and the spin–orbit shift.", "charges_and_bond_orders": "Intrinsic charges and spin populations come from the DFT code's own form of intrinsic atomic orbitals, and bond orders are Wiberg–Mayer indices in similar orbitals.", "spin_orbit_coupling": "Its shift is that of self-consistent two-component PBE0, in a triple-zeta basis with spin–orbit core potentials on heavy atoms. A light degenerate radical has its first-order lowering instead, and a free F, Cl or Br atom has its hydride's shift plus that lowering (an atom's from the DFT code's built-in PBE atom)."}, "check_against_measurements": "This reaction counts as unchecked, as the check had too few cases like it. On 16 measured enthalpies of reductive elimination (of H2, CH4, SiH4 or a halogen, mostly from groups 13 and 14), ωB97M-V is off by a mean of 11 kJ/mol (3.7%), and passes the marks that were set beforehand.", "check_of_the_search": "Of 139 random reactions that were searched again, with 2.5 times the effort and other random starts, 0 of 263 species and 2 of 32 saddles came out over 4 kJ/mol lower. The largest fall in a barrier was 41 kJ/mol (13%). The reaction enthalpies moved by a mean of 0.1 kJ/mol (0.04%). That leaves out 1 whose repeat hadn't ended.", "products_less_reactants": {"enthalpy_at_298_K_kJ_per_mol": {"ωB97M-V": 65.4, "PBE0-D3(BJ)": 66.9, "r²SCAN-D4": 64.6, "ωB97M(2)": 70.1, "CCSD(T)": 62.5}, "agreement": "The 5 values agree on its sign. They span 8 kJ/mol, or 12% of ωB97M-V's.", "its_parts_kJ_per_mol": {"ωB97M-V electronic energy": 63.5, "spin–orbit shift": -4.4, "PBE0-D3(BJ) zero-point energy": -0.2, "heating to 298 K": 6.4}, "PBE0-D3(BJ)_entropy_at_298_K_J_per_mol_K": 120, "ωB97M-V_Gibbs_energy_at_1_bar_kJ_per_mol": {"298 K": 30, "500 K": 5, "700 K": -18}, "D3(BJ)_dispersion's_part_of_PBE0's_value_kJ_per_mol": 5.3}, "barrier": {"path": "One step, in the reactant's spin, in which a hydrogen moves from the centre to the ligand, which leaves. No other mechanism was searched, and one may be faster. No saddle in the product's spin was searched, nor the crossing to it, so the real rate may be higher or lower by powers of ten.", "search": "It's the lowest found in 16 tries with the learned potential OrbMol-v2, refined in PBE0-D3(BJ). It was followed downhill to both sides in PBE0-D3(BJ) too.", "check_against_measurements": "This reaction counts as unchecked, as the check had too few cases like it. A check on 9 measured activation energies (of β-hydride elimination from alkyls of B, Al and Ga, and of the decay of SiH4, Si2H6 and GeH4) missed its marks, as only 5 gave a saddle in PBE0. With ωB97M-V added for such saddles, 9 of the same cases give one, and ωB97M-V is off by a mean of 10 kJ/mol (6.3%), and most on Si2H6, whose saddle lies under its products. Its changes between like molecules are 83% off, and too few are clear for a verdict.", "notes": ["The saddle is a singlet, and leads to products of that spin or to their complex. Reaching the triplet product needs a change of spin, and a saddle in that spin may lie lower."], "from_the_separate_reactants_to_the_saddle_without_tunnelling": {"enthalpy_at_298_K_kJ_per_mol": {"ωB97M-V": 192.5, "PBE0-D3(BJ)": 181.0, "r²SCAN-D4": 176.7, "ωB97M(2)": 192.2, "CCSD(T)": 186.8}, "agreement": "The 5 values agree on its sign. They span 16 kJ/mol, or 8% of ωB97M-V's.", "its_parts_kJ_per_mol": {"ωB97M-V electronic energy": 200.5, "spin–orbit shift": -1.2, "PBE0-D3(BJ) zero-point energy": -6.9, "heating to 298 K": 0.1}, "PBE0-D3(BJ)_entropy_at_298_K_J_per_mol_K": 2, "ωB97M-V_Gibbs_energy_at_1_bar_kJ_per_mol": {"298 K": 192, "500 K": 192, "700 K": 192}, "D3(BJ)_dispersion's_part_of_PBE0's_value_kJ_per_mol": -0.1}, "saddle_in_PBE0-D3(BJ)": {"imaginary_wavenumber_cm⁻¹": 1585, "breaking": [{"bond": "Sb–H", "length_Å": 1.809, "order": 0.68}, {"bond": "Sb–N", "length_Å": 2.218, "order": 0.89}], "forming": [{"bond": "N–H", "length_Å": 1.45, "order": 0.29}], "moving_hydrogen's_intrinsic_charge_e": 0.16, "centre's_intrinsic_charge_e": 0.18, "atoms_Å": "Sb 0.000 0.000 0.000; H -1.359 -1.025 -0.178; H -1.148 1.283 0.556; N -1.206 1.659 -0.843; H -1.832 1.380 -1.587; H -0.607 2.420 -1.136"}}, "rates": {"method": "Transition-state theory for this one path, with no tunnelling or recrossing. It's capped where the step or its reverse would outrun the collisions of hard spheres 5 Å across. No saddle in the product's spin was searched, nor the crossing to it, so the real rate may be higher or lower by powers of ten. It's the forward rate alone, in the high-pressure limit, so a small molecule at a reactor's pressure can be far slower, and a surface far faster. The rates aren't checked against measurements, and an error of 10 kJ/mol changes one 8-fold at 300 °C. The methods share their entropies, whose error can be tenfold too, and isn't in the spread.", "200 °C": {"log10_of_the_rate_per_s": {"ωB97M-V": -8.2, "PBE0-D3(BJ)": -6.9, "r²SCAN-D4": -6.4, "ωB97M(2)": -8.1, "CCSD(T)": -7.5}, "spread_across_methods_in_powers_of_ten": 1.7, "in_ωB97M-V": {"set_by": "the saddle", "ΔH_kJ_per_mol": 192, "log10_of_the_prefactor_of_exp(−ΔH/RT)_per_s": 13.0}}, "300 °C": {"log10_of_the_rate_per_s": {"ωB97M-V": -4.4, "PBE0-D3(BJ)": -3.4, "r²SCAN-D4": -3.0, "ωB97M(2)": -4.4, "CCSD(T)": -3.9}, "spread_across_methods_in_powers_of_ten": 1.4, "in_ωB97M-V": {"set_by": "the saddle", "ΔH_kJ_per_mol": 191, "log10_of_the_prefactor_of_exp(−ΔH/RT)_per_s": 13.0}}, "400 °C": {"log10_of_the_rate_per_s": {"ωB97M-V": -1.7, "PBE0-D3(BJ)": -0.8, "r²SCAN-D4": -0.5, "ωB97M(2)": -1.7, "CCSD(T)": -1.3}, "spread_across_methods_in_powers_of_ten": 1.2, "in_ωB97M-V": {"set_by": "the saddle", "ΔH_kJ_per_mol": 191, "log10_of_the_prefactor_of_exp(−ΔH/RT)_per_s": 13.1}}}, "species": [{"species": "SbH2(NH2)", "name": "amidodihydridoantimony", "formula": "H4NSb", "spin": "singlet", "starts_relaxed": {"by the learned potential": 24, "by DFT, until clearly higher": 3}, "in_PBE0-D3(BJ)": {"bonds_to_the_centre": [{"ligand": "H", "count": 1, "distances_Å": {"Sb–H": 1.724}, "bond_order": 0.94, "relaxed_force_constant_N_per_m": 209, "ligand's_intrinsic_charge_e": -0.13}, {"ligand": "H", "count": 1, "distances_Å": {"Sb–H": 1.711}, "bond_order": 0.96, "relaxed_force_constant_N_per_m": 224, "ligand's_intrinsic_charge_e": -0.11}, {"ligand": "NH2", "count": 1, "distances_Å": {"Sb–N": 2.038}, "bond_order": 0.91, "relaxed_force_constant_N_per_m": 242, "ligand's_intrinsic_charge_e": -0.35}], "angles_degrees": {"H–Sb–H": [90], "H–Sb–N": [93, 99]}, "centre's_charge_e": {"intrinsic": 0.59, "Bader": 1.2}, "dipole_moment_D": 1.03, "highest_filled_level_eV": -7.33, "orbital_gap_eV": 6.42, "zero_point_energy_kJ_per_mol": 102.3, "entropy_at_298_K_J_per_mol_K": 284, "strongest_harmonic_infrared_bands_[cm⁻¹,km/mol]": [[522, 128], [699, 51], [849, 40], [1901, 228], [1955, 180]], "atoms_Å": "Sb 0.000 0.000 0.000; H -0.971 -1.294 -0.595; H -1.138 0.297 1.243; N -0.705 1.509 -1.175; H -1.654 1.370 -1.495; H -0.119 1.639 -1.989"}}, {"species": "SbH", "name": "antimony monohydride", "formula": "HSb", "spin": "triplet", "⟨S²⟩_in_ωB97M-V": 2.005, "spins_tried": ["singlet", "triplet"], "starts_relaxed": {"by the learned potential": 18, "by DFT, until clearly higher": 2}, "in_PBE0-D3(BJ)": {"bonds_to_the_centre": [{"ligand": "H", "count": 1, "distances_Å": {"Sb–H": 1.716}, "bond_order": 0.99, "relaxed_force_constant_N_per_m": 221, "ligand's_intrinsic_charge_e": -0.08}], "centre's_charge_e": {"intrinsic": 0.08, "Bader": 0.33}, "centre's_intrinsic_spin_population": 2.05, "dipole_moment_D": 0.19, "highest_filled_level_eV": -6.46, "orbital_gap_eV": 3.59, "zero_point_energy_kJ_per_mol": 11.6, "entropy_at_298_K_J_per_mol_K": 212, "strongest_harmonic_infrared_bands_[cm⁻¹,km/mol]": [[1936, 176]], "atoms_Å": "Sb 0.000 0.000 0.000; H -1.532 -0.690 0.351"}}, {"species": "NH3", "name": "ammonia", "formula": "H3N", "smiles": "N", "spin": "singlet"}], "run_times": ["search over shapes, conformers and spins, with the learned potential OrbMol-v2, 3 runs (2 to 6 atoms): 10 to 42 s each on 4 vCPUs (AMD EPYC).", "PBE0-D3(BJ) relaxations and vibrations, in the DFT code, 3 runs (2 to 6 atoms): 7 to 89 s each on 4 vCPUs (AMD EPYC).", "single points in four functionals, with PBE0's charges and bond orders, in the DFT code, 4 runs (2 to 6 atoms): 15 to 75 s each on 4 vCPUs (AMD EPYC).", "PBE0 single points without and with spin–orbit coupling, in the DFT code, 4 runs (2 to 6 atoms): 3 to 11 s each on 4 vCPUs (AMD EPYC).", "CCSD(T) in a triple-zeta basis, and MP2 in a quadruple-zeta one, in the DFT code, 2 runs (6 atoms): 15 to 16 s each on 8 vCPUs (AMD EPYC).", "CCSD(T) in a triple-zeta basis, and MP2 in a quadruple-zeta one, in the DFT code, 2 runs (2 to 4 atoms): 3 to 8 s each on 4 vCPUs (AMD EPYC).", "search for the saddle point, with the learned potential OrbMol-v2 (6 atoms): 67 s on 4 vCPUs (AMD EPYC).", "PBE0-D3(BJ) saddle search and vibrations, in the DFT code (6 atoms): 128 s on 4 vCPUs (AMD EPYC)."]}